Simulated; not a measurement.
{"formula": "Nb2VSn", "space_group": "Ama2", "property": "magnetic moments under pressure", "method": {"name": "r²SCAN, from cells of slightly less and more volume with the shape and atoms relaxed, at 0 K", "program": "dft", "known_error": "In our tests of r²SCAN on three strongly magnetic metals, the net moment's fall with pressure was within 12% of the measured one in two of them, but three times too small in YFe₂, and in 29 crystals whose d ln m/d ln V was 1 or more, another meta-GGA found no magnetic order in half, and typically differed by a factor of two in the rest."}, "notes": ["The values leave out spin–orbit coupling.", "The remaining notes are on the crystal's structure and ground state.", "r²SCAN can give a metal moments that are too large, or that the real one lacks, and can choose the wrong order."], "caution": "The crystal's structure or ground state is in some doubt; see the notes after the results.", "values": {"log_moment_slope_with_log_volume": 3.39, "hydrostatic_bulk_modulus_GPa": 153}, "structure": {"cell": {"a": 5.193, "b": 7.377, "c": 7.412}, "sites": [["Nb", "4a", 0, 0, 0], ["Nb", "4b", 0.25, 0.1195, 0.3686], ["V", "4b", 0.25, 0.3718, 0.1145], ["Sn", "4b", 0.25, 0.2416, 0.7431]], "relaxed_in": "r²SCAN", "starting_structure": "a calculated one from the Open Quantum Materials Database"}, "ground_state": {"method": "r²SCAN", "program": "dft", "energy_above_hull_meV_per_atom": 33, "magnetic_order": "antiferromagnetic", "kind_of_order_is_decided_in_this_method": false}, "notes_on_the_results": {"notes": ["With 2% less and more volume (steps of 0.02 in ln V), and the shape and atoms relaxed, in the same magnetic order, the pressure changes by +3.19 and −2.93 GPa, which is a bulk modulus of 153 GPa. Each 1% of volume changes a by 0.34%, b by 0.34% and c by 0.32%.", "The integral of the spin density's size, which is 0.51 μB per atom, changes by −6.90% when squeezed and by +6.64% when stretched, so d ln m/d ln V is 3.39.", "The remaining notes are on the crystal's structure and ground state.", "The magnetic order is undecided, since the lowest states are too close to rank with confidence.", "In its magnetic order, a distortion shifts atoms by up to 0.02 Å, which is averaged out in the structure that is given."]}, "run_times": {"this_property": ["r²SCAN relaxation in a fixed cell, 6 runs (32 atoms, 192 k-points, spin-polarised): from 3.5 min (3 steps) to 19 min (5 steps) on 16 vCPUs (AMD EPYC), summing to 41 min."]}}